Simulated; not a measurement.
{"formula": "RbBeAs", "space_group": "C2/m", "property": "effective masses", "method": {"name": "r²SCAN+rVV10 without spin–orbit coupling or phonons, as the bare bands' conductivity masses, averaged over each edge's carriers at 300 K", "program": "The DFT code and BoltzTraP2 26.3.1", "known_error": "In our tests against HSE06 with spin–orbit coupling, r²SCAN's mean masses were 8% off for the electrons of 12 semiconductors and 13% off for the holes of nine, which were mostly too light."}, "notes": ["A carrier's mass is the harmonic mean over directions.", "The distance to the next band is the least at one k-point, among the states within 0.1 eV of the edge.", "Values are capped at 50 mₑ. A heavier mass is only rough, and the interpolation's noise can make it far too light.", "Coordinates of k are in the reciprocal axes of the conventional cell.", "The remaining notes are on the crystal's structure and ground state.", "The gap in r²SCAN+rVV10 is typically 20 to 30% too narrow, by our tests."], "values": {"electron_mass_mₑ": 0.63, "electron_masses_by_direction_mₑ": {"along b": 0.46, "at 20° from [101]": 0.47, "at 21° from [10−1]": 2.2}, "electron_density_of_states_mass_mₑ": 0.88, "effective_density_of_conduction_states_at_300_K_per_cm3": 2.1e+19, "conduction_bottom_at": "Γ", "distance_to_the_next_conduction_band_eV": 0.29, "hole_mass_mₑ": 0.44, "hole_masses_by_direction_mₑ": {"along b": 0.15, "at 5° from c": 20, "at 5° from the normal to the bc plane": "over 50"}, "hole_density_of_states_mass_mₑ": 3.5, "effective_density_of_valence_states_at_300_K_per_cm3": 1.6e+20, "valence_top_at": "zone-boundary point k = (1, 0, 0)", "distance_to_the_next_valence_band_eV": 0.39}, "structure": {"cell": {"a": 13.429, "b": 3.836, "c": 6.282, "beta": 105.46}, "sites": [["Rb", "4i", 0.0902, 0, 0.3089], ["Be", "4i", 0.2163, 0, 0.9182], ["As", "4i", 0.3603, 0, 0.1987]], "relaxed_in": "r²SCAN+rVV10", "starting_structure": "a calculated one from the Open Quantum Materials Database"}, "ground_state": {"method": "r²SCAN+rVV10", "program": "dft", "energy_above_hull_meV_per_atom": 0, "magnetic_order": "none"}, "notes_on_the_results": {"notes": ["Holes, whose edge lies at the zone-boundary point k = (1, 0, 0): 0.15 mₑ along b, 19.7 at 5° from c and 90 at 5° from the normal to the bc plane, with a harmonic mean of 0.44. Their density-of-states mass, with all bands and valleys, is 3.48 mₑ. At the edge's own wavevector, the next band lies 1.15 eV lower. Among the states within 0.1 eV of the edge, that vertical distance falls to about 0.39 eV."]}, "run_times": {"this_property": ["r²SCAN+rVV10 single point with band energies, 2 runs (6 atoms, 72 k-points): 5 s (bands at 1 k-point) and 7 s (bands at 109 k-points) on 4 vCPUs (AMD EPYC).", "r²SCAN+rVV10 single point with band energies, 4 runs (6 atoms, 72 k-points): from 6 s (bands at 300 k-points) to 7 s (bands at 320 k-points) on 16 vCPUs (AMD EPYC), summing to 25 s.", "BoltzTraP2, band interpolation and Boltzmann transport (6 atoms, 4 bands, 632 irreducible k-points): 6 s on 4 vCPUs (AMD EPYC).", "Together these used 7.9 vCPU-minutes."]}}